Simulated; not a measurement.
{"fragment": "Cu(CH3CH(CH2)NC(CH3)NCH(CH3)CH3)", "formula": "CuC8H16N2", "face": "θ-CuAl₂(001)", "about": "Part of a network of reactions for the thermal atomic layer deposition of CuAl2 on itself. The slab was cut from the crystal at rev-vdW-DF2's lattice (a = 6.044, c = 4.870 Å), and is 7.1 Å thick, with its lowest 55% of atoms held and Al outermost. In rev-vdW-DF2 it had the lowest surface energy of 29 endings of 9 low-index faces that aren't polar, each in its smallest cell, at chemical potentials midway between those of the film's equilibria with its two neighbouring solids. In rev-vdW-DF2's tests of this slab with Cl, CO and an adatom, a finer k-mesh than the energies' moved an energy of adsorption by up to 0.07 eV (5.8%), a wider cell (where the site was the same) by 0.02 eV (1.8%), and more held layers by 0.10 eV (8.0%), where the percentages are of those energies' mean size. The film is taken to be this form of the crystal, though it may grow in another, or be amorphous.", "method": "Plane-wave PAW DFT. rev-vdW-DF2 made the structures and vibrations, from starts that learned potentials proposed, and r²SCAN+rVV10, optB88-vdW and RPBE are single points on those structures. optB88-vdW is close kin to rev-vdW-DF2, so their agreement shows little, and RPBE has no dispersion, so it binds large fragments too weakly. A star marks what is adsorbed. Each fragment is alone in its cell on a clean face, where a film that grows is crowded and rough. Energies are electronic, with no zero-point energy unless they say so. The slab is Al80Cu30, with its lowest 60 atoms held, in a cell of 1.83 nm² by 25 Å, with a dipole correction. Its k-mesh is 2×2 shifted for structures and 3×3 for energies, which are extrapolated from a Gaussian smearing of 0.2 eV. Each energy had a search for lower electronic states. rev-vdW-DF2's also tested for a magnet, and the other methods have spin only where it found one. Free molecules and solids were relaxed in rev-vdW-DF2 too, in cells and meshes of their own, and each method has one cutoff for them and the slab. Atoms count as bonded within 1.22 times the sum of their covalent radii plus 0.1 Å, and hollows of different stacking aren't told apart. Wavenumbers are with the slab held still, so by the reduced mass the stretch of a bond to one of its atoms is too low, by up to about half where that atom is much the lighter.", "search": "The learned potential PET-MAD relaxed 112 starts, which were made by docking it at random sites. It then tried 96 changes to the lowest. Another learned potential relaxed 144 more starts. DFT relaxed 4 of the proposed structures.", "known_errors": ["Against 9 binding energies of H, O and small molecules on Ru, Rh and Ir, derived from measurements, the mean absolute error was 0.33 eV (29% of the mean size) in rev-vdW-DF2, 0.49 (43%) in r²SCAN+rVV10, 0.33 (29%) in optB88-vdW and 0.29 (25%) in RPBE. In rev-vdW-DF2, all of them were too strong. RPBE's error is mostly that of NH₃ and two alkanes, which it binds too weakly or not at all. In rev-vdW-DF2, 7 differences between them of over 0.2 eV (0.61 on average) were 25% off, and 100% had the right sign. So rev-vdW-DF2 missed our pass mark (0.2 eV and 25%, with differences under 50% off and 85% right in sign). Trends between faces are barely tested. No measured case had a halogen, a precursor or a large ligand, or was on Mo or a compound.", "In all 26 whole reactions that were checked against tabulated enthalpies (of metal halides, carbonyls and RuO₄), all four methods put the way from the gaseous precursor to the film too far uphill, by a mean 1.6 to 1.9 eV a molecule (47% to 57% of the mean size). Their spread doesn't show this error, and how it's shared among the steps is unknown.", "A random 75 early fragments were searched again, about three times as hard and from another seed. In rev-vdW-DF2 that found a state over 0.1 eV lower (3% of a mean formation energy) in 6 of them, by at most 0.8 eV. The larger ones among them had had about 50 to 65 starts on PET-MAD, where later ones have 112."], "first_starts_that_became_something_else_on_PET-MAD": {"Cu* + CH3CH(CH2)NC(CH3)NCH(CH3)CH3*": 5, "Cu(cyclo[C(CH3)(NCH(CH3)2)CH2CH(CH3)N])*": 2, "Cu(cyclo[CH(CH3)CH2N(C(CH3)(NCH(CH3)2))])*": 2, "Cu(CH3CH(CH3)NC(CH3)N)* + CH3CHCH2*": 2, "others": 1}, "formation_energy_eV": {"reaction": "Cu(solid) + 8 CH4(g) + 2 NH3(g) → Cu(CH3CH(CH2)NC(CH3)NCH(CH3)CH3)* + 11 H2(g)", "rev-vdW-DF2": 5.57, "r²SCAN+rVV10": 6.58, "optB88-vdW": 5.29, "RPBE": 8.32, "range": "3.03 eV, 47% of their mean size (1.29 eV without RPBE)", "signs": "agree"}, "in_rev-vdW-DF2": {"bonded": "Cu to 4 Al and 1 Cu; C to 1 Al; N to 1 Al", "bonds_to_the_slab_Å": {"Cu1–Cu(s)": [2.32], "Cu1–Al(s)": [2.54, 2.54, 2.57, 2.58], "C2–Al(s)": [2.03], "N11–Al(s)": [1.96]}, "own_bonds_Å": {"C2–C5": 1.53, "C5–C7": 1.53, "C5–N11": 1.49, "N11–C12": 1.35, "C12–C13": 1.52, "Cu1–N17": 1.91, "C12–N17": 1.33, "N17–C18": 1.48, "C18–C20": 1.53, "C18–C24": 1.53}, "bader_charge_e": -1.93, "bader_charges_e": {"Cu1": -0.51, "C2": -0.63, "C5": 0.34, "C7": 0.01, "N11": -1.34, "C12": 1.01, "C13": 0.02, "N17": -1.12, "C18": 0.36, "C20": 0.02, "C24": 0.01}, "work_function_eV": {"clean": 4.06, "with_it": 3.49}, "d_band_centre_of_the_bonded_atoms_when_clean_eV": -3.81, "largest_move_of_a_slab_atom_Å": 0.74, "poses_and_their_eV_above_it_on_the_structures_mesh": [["Cu to 4 Al and 1 Cu; C to 1 Al; N to 1 Al", 0.0], ["Cu to 4 Al and 1 Cu; C to 1 Al; N to 1 Al", 0.08], ["Cu to 4 Al and 2 Cu; C to 1 Al; N to 1 Al", 0.36]], "structure_Å": "Cu1 0.00 0.00 1.26; C2 -3.54 -3.55 2.39; H3 -4.13 -4.35 2.87; H4 -4.11 -2.62 2.55; C5 -2.21 -3.45 3.16; H6 -2.48 -3.17 4.19; C7 -1.48 -4.79 3.21; H8 -2.12 -5.57 3.65; H9 -0.55 -4.73 3.80; H10 -1.20 -5.11 2.20; N11 -1.34 -2.37 2.61; C12 -0.66 -1.60 3.50; C13 -0.54 -2.02 4.95; H14 0.47 -1.83 5.33; H15 -1.25 -1.47 5.58; H16 -0.74 -3.09 5.09; N17 -0.07 -0.47 3.11; C18 0.67 0.37 4.07; H19 0.30 0.17 5.08; C20 0.38 1.85 3.80; H21 0.87 2.48 4.56; H22 -0.70 2.06 3.81; H23 0.77 2.16 2.81; C24 2.17 0.07 4.01; H25 2.37 -0.99 4.21; H26 2.56 0.31 3.00; H27 2.72 0.69 4.74; Cu(s) -0.12 -0.11 -1.05; Al(s) -1.89 1.28 0.08; Al(s) 1.40 1.70 0.00; Al(s) -1.35 -2.07 0.68; Al(s) 1.68 -1.54 0.03; Al(s) -3.62 -3.98 0.41"}, "run_times": ["a search for a fragment's poses with the learned potential PET-MAD (137 atoms): 1,271 s on 16 vCPUs (AMD EPYC).", "relaxations with a learned potential, and not DFT (137 atoms): 45 s on one shared H100.", "rev-vdW-DF2 relaxation of a slab, 5 runs (110 to 137 atoms): 31 to 969 s each on 16 vCPUs (AMD EPYC, Intel Xeon).", "rev-vdW-DF2 single point on a slab, with a search for lower electronic states, 3 runs (110 to 137 atoms): 31 to 241 s each on 16 vCPUs (AMD EPYC).", "r²SCAN+rVV10 single point on a slab, with a search for lower electronic states, 2 runs (110 to 137 atoms): 165 to 257 s each on 16 vCPUs (AMD EPYC).", "optB88-vdW single point on a slab, with a search for lower electronic states, 2 runs (110 to 137 atoms): 66 to 78 s each on 16 vCPUs (AMD EPYC).", "RPBE single point on a slab, with a search for lower electronic states, 2 runs (110 to 137 atoms): 41 to 60 s each on 16 vCPUs (AMD EPYC).", "rev-vdW-DF2 force constants of an adsorbate by finite differences in the DFT code, 5 runs (137 atoms): 728 to 1,148 s each on 16 vCPUs (AMD EPYC, Intel Xeon)."]}